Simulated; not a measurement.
{"formula": "PbPuTiO6", "space_group": "P-31c", "property": "band gap", "method": {"name": "HSE06, without phonons or spin–orbit coupling", "program": "dft", "known_error": "We have no test on such magnets, and in our tests on four magnetic dioxides of actinides HSE06 missed the measured gap by 0.3 eV on average."}, "notes": ["The least direct gap is taken within one spin.", "Spin–orbit coupling, which is left out, may narrow this gap.", "In our tests on 186 insulators with lead, it took 0.3 eV off the gap in the median, and up to 1.4.", "HSE06 with spin–orbit coupling isn't set up here for magnets.", "The remaining notes are on the crystal's structure and ground state.", "A partly filled 5f shell has several states in r²SCAN, and a calculation can end in one that is up to 0.1 eV per atom above the lowest, with another gap and another ranking of the magnetic orders.", "r²SCAN puts the filled 5f levels of plutonium too high and the empty ones too low, so the real gap may be much wider than r²SCAN's, as it was by 1.5 to 2 eV in our tests of three dioxides.", "r²SCAN can choose the wrong magnetic order, or give one to a crystal that really has none."], "caution": "Some of these results are doubtful; see the notes after them.", "values": {"band_gap_eV": 2.0, "gap_type": "between opposite spins", "valence_top_at": "Γ", "conduction_bottom_at": "M", "least_direct_gap_eV": 2.18, "least_direct_gap_at": "Γ", "band_gap_with_spin_orbit_eV": null}, "structure": {"cell": {"a": 5.409, "c": 10.518}, "sites": [["Pb", "2b", 0, 0, 0], ["Pu", "2c", "1/3", "2/3", 0.25], ["Ti", "2d", "2/3", "1/3", 0.25], ["O", "12i", 0.0121, 0.3821, 0.6472]], "relaxed_in": "r²SCAN", "starting_structure": "a calculated one from the Alexandria database"}, "ground_state": {"method": "r²SCAN", "program": "dft", "energy_above_hull_meV_per_atom": 95, "band_gap_eV": 0.43, "band_gap_with_spin_orbit_eV": 0.0, "magnetic_order": "ferromagnetic", "kind_of_order_is_decided_in_this_method": false}, "notes_on_the_results": {"notes": ["The valence top is in the minority spin, and the conduction bottom in the other.", "HSE06's state is the lower of two that were found with the d or f orbitals filled differently, by 67 meV per atom.", "The remaining notes are on the crystal's structure and ground state.", "The ground state's moments on plutonium are the spins alone, without the orbital moments that spin–orbit coupling brings. The real moments on plutonium, and their order, may be quite different, or they may vanish.", "The magnetic order is undecided, since the lowest states are too close to rank with confidence.", "The gap depends on the order: in r²SCAN and on the same k-points, another state, with opposed spins and no net moment, has a gap that is 0.07 eV wider."]}, "run_times": {"this_property": ["HSE06 single point with band energies, 2 runs (18 atoms, 32 k-points, bands at 2 k-points, spin-polarised): 4.7 to 6.4 min each on 16 vCPUs.", "PBEsol+U single point, 2 runs (18 atoms, 12 k-points, spin-polarised): 13 to 19 s each on 4 vCPUs (Intel Xeon).", "PBEsol+U search for the lowest filling of the orbitals (18 atoms, 12 k-points, spin-polarised, light settings): 2.6 min on 4 vCPUs (Intel Xeon).", "Together these used 3.2 vCPU-hours."]}}